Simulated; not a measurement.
{"formula": "CsBaCrF6", "space_group": "Imma", "property": "effective masses", "method": {"name": "r²SCAN+U without spin–orbit coupling or phonons, as the bare bands' conductivity masses, averaged over each edge's carriers at 300 K", "program": "The DFT code and BoltzTraP2 26.3.1"}, "notes": ["A carrier's mass is the harmonic mean over directions.", "The distance to the next band is the least at one k-point, among the states within 0.1 eV of the edge.", "A density-of-states mass is that of one band with both spins which would hold as many carriers.", "The moments are held in their order, which a real crystal may have lost at 300 K. Another order, even of nearly the same energy, can halve or double a heavy mass.", "Values are capped at 50 mₑ. A heavier mass is only rough, and the interpolation's noise can make it far too light.", "These masses can depend strongly on the U, and with the same U two codes differed by a quarter in one of our tests. Real carriers in such a crystal may hop as small polarons, which are left out.", "Coordinates of k are in the reciprocal axes of the conventional cell.", "The remaining notes are on the crystal's structure and ground state.", "In our tests on five chlorides and bromides, the gap in r²SCAN with a U was up to 1.5 eV too narrow. We have tested no fluoride, whose gap may be several eV too narrow.", "r²SCAN+U can choose the wrong magnetic order, or give one to a crystal that really has none."], "caution": "Some of these results are doubtful; see the notes after them.", "structure": {"cell": {"a": 7.528, "b": 8.55, "c": 10.51}, "sites": [["Cs", "4e", 0, 0.25, 0.5947], ["Ba", "4a", 0, 0, 0], ["Cr", "4c", 0.25, 0.25, 0.25], ["F", "4e", 0, 0.25, 0.194], ["F", "4e", 0, 0.25, 0.874], ["F", "16j", 0.2114, 0.093, 0.3746]], "relaxed_in": "r²SCAN+U (U = 1 eV on Cr)", "starting_structure": "a calculated one from the Alexandria database"}, "values": {"electron_mass_mₑ": 2.0, "electron_masses_by_direction_mₑ": {"along a": 0.74, "along c": 12, "along b": 17}, "electron_density_of_states_mass_mₑ": 2.4, "effective_density_of_conduction_states_at_300_K_per_cm3": 9.4e+19, "conduction_bottom_at": "Γ", "distance_to_the_next_conduction_band_of_its_spin_eV": 1.22, "distance_to_the_conduction_bottom_of_the_other_spin_eV": 1.36, "hole_mass_mₑ": "over 50", "hole_masses_by_direction_mₑ": {"along c": "over 50", "along b": "over 50", "along a": "over 50"}, "hole_density_of_states_mass_mₑ": 23, "effective_density_of_valence_states_at_300_K_per_cm3": 2.7e+21, "valence_top_at": "zone-boundary point k = (0.5, 0, 0.5)", "distance_to_the_next_valence_band_of_its_spin_eV": 0.0, "distance_to_the_valence_top_of_the_other_spin_eV": 1.54}, "ground_state": {"method": "r²SCAN+U", "program": "dft", "energy_above_hull_meV_per_atom": 46, "magnetic_order": "ferromagnetic", "kind_of_order_is_decided_in_this_method": false}, "notes_on_the_results": {"notes": ["The valence band comes within 0.02 eV of its top at Γ too.", "Holes, whose edge lies at the zone-boundary point k = (0.5, 0, 0.5): 150 mₑ along c, 190 along b and 240 along a, with a harmonic mean of 180. Their band comes within 0.02 eV of that edge at Γ, where the gap counts as direct. Their density-of-states mass, that of one band with both spins which would hold as many carriers as all their valleys do, is 22.9 mₑ. At the edge's own wavevector, the next band of its spin lies 0.04 eV lower. Among the states within 0.1 eV of the edge, that vertical distance falls to zero. The other spin's edge lies about 1.54 eV lower.", "The remaining notes are on the crystal's structure and ground state.", "The crystal lies 46 meV per atom above another structure of this formula, one from our own calculations in space group C2/m.", "The magnetic order is undecided, since the lowest states are too close to rank with confidence.", "The gap depends on the order: in r²SCAN+U and on the same k-points, another state, with opposed spins and no net moment, has a gap that is 0.39 eV wider."], "on_the_method": {"known_error": "We have no test on magnets or on bands as narrow as its holes', whose masses depend strongly on the functional and the U, and whose real carriers often hop as small polarons."}}, "run_times": {"this_property": ["r²SCAN+U single point with band energies, 5 runs (18 atoms, 5×5×5 k-mesh, spin-polarised): from 32 s (bands at 33 k-points) to 1.8 min (bands at 320 k-points) on 16 vCPUs (Intel Xeon), summing to 4.6 min.", "BoltzTraP2, band interpolation and Boltzmann transport (18 atoms, 7 bands, 425 irreducible k-points): 8 s on 4 vCPUs (Intel Xeon).", "Together these used 74 vCPU-minutes."]}}